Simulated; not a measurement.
{"formula": "RbGdMgSe3", "space_group": "Cmcm", "property": "effective masses", "method": {"name": "r²SCAN+rVV10 without spin–orbit coupling or phonons, as the bare bands' conductivity masses, averaged over each edge's carriers at 300 K", "program": "The DFT code and BoltzTraP2 26.3.1"}, "notes": ["A carrier's mass is the harmonic mean over directions.", "The distance to the next band is the least at one k-point, among the states within 0.1 eV of the edge.", "Spin–orbit coupling on its heavy atoms can change the masses markedly.", "The moments are held in their order, which a real crystal may have lost at 300 K. Another order, even of nearly the same energy, can halve or double a heavy mass.", "Values are capped at 50 mₑ. A heavier mass is only rough, and the interpolation's noise can make it far too light.", "The remaining notes are on the crystal's structure and ground state.", "The gap in r²SCAN+rVV10 is typically 20 to 30% too narrow, by our tests.", "r²SCAN+rVV10 can choose the wrong magnetic order, or give one to a crystal that really has none."], "caution": "Some of these results are doubtful; see the notes after them.", "structure": {"cell": {"a": 4.254, "b": 15.002, "c": 11.187}, "sites": [["Rb", "4c", 0, 0.2583, 0.25], ["Gd", "4a", 0, 0, 0], ["Mg", "4c", 0, 0.5388, 0.25], ["Se", "4c", 0, 0.9401, 0.25], ["Se", "8f", 0, 0.375, 0.5567]], "relaxed_in": "r²SCAN+rVV10", "starting_structure": "a calculated one from the Alexandria database"}, "values": {"electron_mass_mₑ": 17, "electron_masses_by_direction_mₑ": {"along c": 9.7, "along a": 16, "along b": "over 50"}, "electron_density_of_states_mass_mₑ": 16, "effective_density_of_conduction_states_at_300_K_per_cm3": 1.5e+21, "distance_to_the_next_conduction_band_of_its_spin_eV": 0.0, "hole_mass_mₑ": 1.9, "hole_masses_by_direction_mₑ": {"along a": 0.98, "along b": 2.0, "along c": 11}, "hole_density_of_states_mass_mₑ": 3.3, "effective_density_of_valence_states_at_300_K_per_cm3": 1.5e+20, "distance_to_the_next_valence_band_of_its_spin_eV": 0.0}, "ground_state": {"method": "r²SCAN+rVV10", "program": "dft", "energy_above_hull_meV_per_atom": 40, "magnetic_order": "antiferromagnetic"}, "notes_on_the_results": {"notes": ["Electrons: 9.72 mₑ along c, 15.6 along a and 200 along b, with a harmonic mean of 17.4. Their density-of-states mass, with all bands and valleys, is 15.5 mₑ. Two bands of one spin meet at the edge, to within 5 meV.", "The magnetic cell is twice as large as the crystal's primitive cell. That folds the bands, so the next band can be the same one, brought from another wavevector."], "on_the_method": {"known_error": "We have no test on magnets or on bands as narrow as its electrons', whose masses depend strongly on the functional, and whose real carriers often hop as small polarons."}}, "run_times": {"this_property": ["r²SCAN+rVV10 single point with band energies, 6 runs (24 atoms, 72 k-points, spin-polarised): from 87 s (bands at 32 k-points) to 5.1 min (bands at 320 k-points) on 16 vCPUs (Intel Xeon), summing to 23 min.", "BoltzTraP2, band interpolation and Boltzmann transport (24 atoms, 44 bands, 737 irreducible k-points): 39 s on 4 vCPUs (AMD EPYC).", "Together these used 6.3 vCPU-hours."]}}